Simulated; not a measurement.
{"property": "hyperfine couplings of a paramagnetic defect, as ESR and ENDOR would see them", "host": "quartz-type GeO₂", "formula": "GeO2", "defect": "Hf on a site of Ge next to Si on a site of Ge", "symbol": "Hf_Ge–Si_Ge", "charge": 1, "spin_S": "1/2", "method": "Every coupling is calculated by DFT, and not measured, in the plane-wave PAW program VASP 6.6.1 (a patched build), with the tensors as in Szász, Hornos, Marsman and Gali (Phys. Rev. B 88, 075202). Each is under its method's name: the screened hybrid HSE06; DD-PBE0, an unscreened hybrid with a share of 1/ε∞ = 0.339 of exact exchange (with ε∞ from r²SCAN in our DFT code); the meta-GGA r²SCAN; or the GGA PBEsol. With less exact exchange a trapped carrier tends to spread further. The cell has 126 sites, on r²SCAN's lattice from our DFT code, with the Γ point alone, a cutoff of 400 eV and the PAW files Ge_d_GW, Hf_sv, O and Si_GW. The starting structure and the spin came from an earlier search over sites, shapes and spins, in r²SCAN and HSE06 in our DFT code. HSE06 relaxed it at that spin, aiming at forces under 0.05 eV/Å. Each method was then made self-consistent at that one structure and spin, from HSE06's orbitals. The contact term includes VASP's perturbative term for the core's polarisation at O, which VASP finds with a GGA's potential in every method. It leaves out the frozen core's polarisation at Ge, Hf and Si. No quadrupole coupling is given for Hf, as the field gradient there depends too much on the PAW file or on spin–orbit coupling. The calculation is scalar-relativistic, with no spin–orbit coupling, and so has no g shift and no orbital term. It has no vibrations either. Nuclear spins, moments and abundances are from EasySpin's table, after Stone (IAEA INDC(NDS)-0658 and 0650).", "lab_check": "For nuclei other than transition-metal guests' own, the method passed its check against 73 measured couplings of 45 centres: HSE06's median error in a coupling's size was 7%, with 65 within 30%. DD-PBE0's was 7%, r²SCAN's 10% and PBEsol's 19%. HSE06's median error in 16 measured quadrupole couplings' sizes was 8%, and 58 of 71 centres had the point group of their source's model. Signs weren't checked, and many of the measured values were read from abstracts or from others' tables. Another 8 measured centres have no finished calculation.", "known_error": "In tests in HSE06 on a few centres, the largest coupling of the atom with the most spin changed by up to 7% in a cell twice as large (5 centres, in SiC, AlN, Si₃N₄ and HfO₂), by up to 3% with a higher cutoff and finer grids (9 centres), and by under 1% when relaxed further (10). In the first two of those tests, weaker couplings changed by up to 11% and 6%. All of those were at the Γ point. For five more centres in smaller cells of InGaZnO₄, In₂O₃ and ZnO, three of them at a mean-value point, the higher cutoff and finer grids changed none by over 4%. In narrower gaps the spin reaches further, and the errors are larger: for Se⁺ in Si, in PBEsol, 512 sites on a mesh changed the nearest Si's coupling by about 20%, and a weaker one by over a factor of two. Each PAW file was tested on a few small radicals or free ions, against all-electron X2C in PySCF in the same functional, with the coupling's operator by our own code. Each isotope below has VASP's error in a for the worst test with s-like spin, and for the worst with pure p or d spin, whose a comes from polarisation alone, where there was such a test. Those errors are percentages of the all-electron HSE06 value, and a positive one lies on the side away from zero. With p or d spin, much of r²SCAN's and PBEsol's difference from HSE06 in a is this error in the core's treatment, so b and the atoms' spins compare the functionals more fairly. The field gradients weren't tested in that way. Quadrupole couplings of B, Zn, Ga, Ge and In may be somewhat off. Searching 61 defects again, with three times the random moves, found a lower state at 7 of their 183 stable charges (4%).", "definitions": "Couplings are for H = S·A·I, with the state's whole spin S, and include the sign of the isotope's magnetic moment. The isotropic part a is the contact term. The axial part b is half of the dipolar principal value of largest size, so an axial tensor has a + 2b along its axis and a − b across it. At g = 2, 28.0 MHz splits a line by 1 mT. Vzz is the electric field gradient's principal value of largest size, and η is |Vxx − Vyy|/|Vzz|. In the methods other than HSE06, b and Vzz are from the principal values whose axes lie nearest to HSE06's. An atom's spin is the net spin, in electrons, of all the space that is nearer to it than to any other atom, so a vacancy's is shared among its neighbours. The parts by angular momentum are those within its PAW sphere, which misses much of a diffuse orbital and can take in some of a neighbour's. Places are in Å from the defect's middle. They and the axes are in the Cartesian frame of the primitive cell below. A small v is a vacancy.", "notes": ["DD-PBE0 gathers the spin more tightly, and has a force of 0.6 eV/Å at this structure. In a host that screens so weakly HSE06 can still spread a hole too far."], "structure_in_HSE06": {"in_words": "One Hf lies on a 4-fold site of Ge, with 4 O at 1.90 to 2.10 Å. One Si lies on a 4-fold site of Ge, with 4 O at 1.59 to 1.69 Å. Those two atoms are 3.46 Å apart.", "atoms_as_element_x_y_z_spin": ["Hf 1.39 0.30 0.99 -0.02", "Si -1.39 -0.30 -0.99 -0.02", "O -1.95 -1.71 -1.46 0.01", "O -1.19 0.75 -2.19 0.14", "O -2.04 0.30 0.35 0.03", "O 0.22 -0.55 -0.53 0.76", "O 3.14 0.46 0.28 0.01", "O 0.73 1.93 1.71 0.00", "O 1.24 -1.02 2.36 0.05"]}, "spin_on_all_atoms_by_element": {"HSE06": {"Ge": 0.0, "Hf": -0.02, "O": 1.04, "Si": -0.02}, "DD-PBE0": {"Ge": 0.0, "Hf": -0.01, "O": 1.03, "Si": -0.02}, "r²SCAN": {"Ge": -0.01, "Hf": -0.02, "O": 1.04, "Si": -0.01}, "PBEsol": {"Ge": -0.01, "Hf": -0.01, "O": 1.03, "Si": -0.01}}, "isotopes": {"²⁹Si": {"I": "1/2", "γ/2π_MHz/T": -8.465, "natural_abundance_percent": 4.6832, "tests_on_radicals": {"with s-like spin": {"all_electron_a_in_HSE06_MHz": -416, "VASP's_error_percent": {"HSE06": 1, "r²SCAN": -5, "PBEsol": 2}}, "with pure p spin": {"all_electron_a_in_HSE06_MHz": -145, "VASP's_error_percent": {"HSE06": 3, "r²SCAN": -15, "PBEsol": 8}}, "VASP's_error_in_b_in_HSE06_percent": -1}}, "¹⁷⁷Hf": {"I": "7/2", "γ/2π_MHz/T": 1.728, "Q_barn": 3.37, "natural_abundance_percent": 18.6, "tests_on_radicals": {"with pure d spin": "none", "with s-like spin": {"all_electron_a_in_HSE06_MHz": 511, "VASP's_error_percent": {"HSE06": 10, "r²SCAN": 10, "PBEsol": 12}}, "VASP's_error_in_b_in_HSE06_percent": -7}}, "¹⁷O": {"I": "5/2", "γ/2π_MHz/T": -5.774, "Q_barn": -0.0256, "natural_abundance_percent": 0.038, "tests_on_radicals": {"with s-like spin": {"all_electron_a_in_HSE06_MHz": -275, "VASP's_error_percent": {"HSE06": 3, "r²SCAN": 15, "PBEsol": 6}}, "with pure p spin": {"all_electron_a_in_HSE06_MHz": -58.8, "VASP's_error_percent": {"HSE06": 5, "r²SCAN": 69, "PBEsol": 19}}, "VASP's_error_in_b_in_HSE06_percent": 2}}, "⁷³Ge": {"I": "9/2", "γ/2π_MHz/T": -1.49, "Q_barn": -0.19, "natural_abundance_percent": 7.73, "tests_on_radicals": {"with s-like spin": {"all_electron_a_in_HSE06_MHz": -209, "VASP's_error_percent": {"HSE06": -3, "r²SCAN": -4, "PBEsol": 0}}, "with pure p spin": {"all_electron_a_in_HSE06_MHz": -60.2, "VASP's_error_percent": {"HSE06": -12, "r²SCAN": -18, "PBEsol": 1}}, "VASP's_error_in_b_in_HSE06_percent": -1}}}, "about_the_shells": "No symmetry was imposed on the runs. The approximate point group has those of the crystal's operations that keep the nearby atoms within 0.07 Å (0.2 Å in a flexible network, if its bonds match), and the main spins and their couplings within 15%, in HSE06 or on a mesh if one was run. Spins and tensors are averaged over it, since the supercell and its k-point often have less symmetry than the defect. Where they split like nuclei by more than that, the group found is too low. A shell is the nuclei of one element that lie about as far from the defect's middle and whose principal values match within about 5% of the largest, by symmetry or by chance. Its values are their mean, and its place, neighbours and axis are those of one of them. Only the defect's own atoms, those with the most spin and the most strongly coupled are given, and none that lies nearly as close to the defect's image in the next cell. The values are for one frozen structure, whose spin can be gathered on fewer atoms than ESR finds. A real centre that hops or tunnels between like distortions shows their average, and one on another of the host's sites may differ.", "approximate_point_group": "C1", "shells": [{"nucleus": "²⁹Si", "count": 1, "role": "the defect's own", "place_Å": "-1.39 -0.30 -0.99", "from_the_nearest_atom_with_the_most_spin_Å": 1.69, "neighbours": "4 O at 1.59 to 1.69 Å", "spin_on_each_atom": {"HSE06": -0.017, "DD-PBE0": -0.016, "r²SCAN": -0.015, "PBEsol": -0.009}, "spin_in_its_sphere_in_HSE06": {"s": -0.004, "p": -0.011, "d": -0.005}, "isotropic_a_MHz": {"HSE06": 29.9, "DD-PBE0": 31.3, "r²SCAN": 26.0, "PBEsol": 18.7}, "axial_b_MHz": {"HSE06": 0.85, "DD-PBE0": 0.99, "r²SCAN": 0.46, "PBEsol": 0.21}, "principal_values_in_HSE06_MHz": [31.6, 29.6, 28.4], "axis_of_b_in_HSE06": "0.52 0.62 -0.58"}, {"nucleus": "¹⁷⁷Hf", "count": 1, "role": "the defect's own", "place_Å": "1.39 0.30 0.99", "from_the_nearest_atom_with_the_most_spin_Å": 2.1, "neighbours": "4 O at 1.90 to 2.10 Å", "spin_on_each_atom": {"HSE06": -0.017, "DD-PBE0": -0.015, "r²SCAN": -0.019, "PBEsol": -0.012}, "spin_in_its_sphere_in_HSE06": {"s": -0.001, "d": -0.018}, "isotropic_a_MHz": {"HSE06": -24.3, "DD-PBE0": -26.4, "r²SCAN": -22.9, "PBEsol": -17.7}, "axial_b_MHz": {"HSE06": 1.38, "DD-PBE0": 1.71, "r²SCAN": 0.66, "PBEsol": 0.48}, "principal_values_in_HSE06_MHz": [-26.9, -24.5, -21.6]}, {"nucleus": "¹⁷O", "count": 1, "role": "the one with the most spin in HSE06", "place_Å": "0.22 -0.55 -0.53", "neighbours": "1 Si at 1.69 Å and 1 Hf at 2.10 Å", "spin_on_each_atom": {"HSE06": 0.759, "DD-PBE0": 0.833, "r²SCAN": 0.573, "PBEsol": 0.424}, "spin_in_its_sphere_in_HSE06": {"s": 0.011, "p": 0.612}, "isotropic_a_MHz": {"HSE06": -44.9, "DD-PBE0": -53.0, "r²SCAN": -67.4, "PBEsol": -15.4}, "core's_part_of_a_in_HSE06_MHz": 96.9, "axial_b_MHz": {"HSE06": -115, "DD-PBE0": -125, "r²SCAN": -87.8, "PBEsol": -62.7}, "principal_values_in_HSE06_MHz": [-275, 70.9, 69.7], "axis_of_b_in_HSE06": "-0.25 -0.66 0.71", "quadrupole_coupling_eQVzz/h_MHz": {"HSE06": -12.6, "DD-PBE0": -14.0, "r²SCAN": -8.68, "PBEsol": -5.39}, "η_in_HSE06": 0.51}, {"nucleus": "¹⁷O", "count": 1, "place_Å": "-1.19 0.75 -2.19", "from_the_nearest_atom_with_the_most_spin_Å": 2.53, "neighbours": "1 Si at 1.60 Å and 1 Ge at 1.76 Å", "spin_on_each_atom": {"HSE06": 0.135, "DD-PBE0": 0.107, "r²SCAN": 0.138, "PBEsol": 0.126}, "spin_in_its_sphere_in_HSE06": {"s": 0.002, "p": 0.12}, "isotropic_a_MHz": {"HSE06": -6.13, "DD-PBE0": -6.05, "r²SCAN": -13.3, "PBEsol": -3.41}, "core's_part_of_a_in_HSE06_MHz": 19.9, "axial_b_MHz": {"HSE06": -23.6, "DD-PBE0": -19.5, "r²SCAN": -23.1, "PBEsol": -19.8}, "principal_values_in_HSE06_MHz": [-53.3, 17.5, 17.3], "axis_of_b_in_HSE06": "0.87 -0.32 0.37", "quadrupole_coupling_eQVzz/h_MHz": {"HSE06": -5.8, "DD-PBE0": -6.08, "r²SCAN": -5.72, "PBEsol": -6.0}, "η_in_HSE06": 0.88}, {"nucleus": "¹⁷O", "count": 1, "place_Å": "1.24 -1.02 2.36", "from_the_nearest_atom_with_the_most_spin_Å": 3.1, "neighbours": "1 Ge at 1.74 Å and 1 Hf at 1.91 Å", "spin_on_each_atom": {"HSE06": 0.052, "DD-PBE0": 0.036, "r²SCAN": 0.072, "PBEsol": 0.066}, "spin_in_its_sphere_in_HSE06": {"s": 0.001, "p": 0.046}, "isotropic_a_MHz": {"HSE06": -5.49, "DD-PBE0": -5.17, "r²SCAN": -8.89, "PBEsol": -2.87}, "core's_part_of_a_in_HSE06_MHz": 7.53, "axial_b_MHz": {"HSE06": -8.65, "DD-PBE0": -6.27, "r²SCAN": -11.4, "PBEsol": -10.0}, "principal_values_in_HSE06_MHz": [-22.8, 3.39, 2.93], "axis_of_b_in_HSE06": "0.59 0.63 0.50", "quadrupole_coupling_eQVzz/h_MHz": {"HSE06": -4.47, "DD-PBE0": -4.59, "r²SCAN": -4.22, "PBEsol": -4.42}, "η_in_HSE06": 0.51}, {"nucleus": "¹⁷O", "count": 1, "place_Å": "-2.04 0.30 0.35", "from_the_nearest_atom_with_the_most_spin_Å": 2.57, "neighbours": "1 Si at 1.61 Å and 1 Ge at 1.76 Å", "spin_on_each_atom": {"HSE06": 0.032, "DD-PBE0": 0.022, "r²SCAN": 0.05, "PBEsol": 0.053}, "spin_in_its_sphere_in_HSE06": {"s": 0.001, "p": 0.03}, "isotropic_a_MHz": {"HSE06": -2.06, "DD-PBE0": -1.93, "r²SCAN": -4.6, "PBEsol": -1.09}, "core's_part_of_a_in_HSE06_MHz": 4.88, "axial_b_MHz": {"HSE06": -5.92, "DD-PBE0": -4.4, "r²SCAN": -8.53, "PBEsol": -8.4}, "principal_values_in_HSE06_MHz": [-13.9, 4.2, 3.51], "axis_of_b_in_HSE06": "-0.56 0.74 -0.37", "quadrupole_coupling_eQVzz/h_MHz": {"HSE06": -5.86, "DD-PBE0": -6.0, "r²SCAN": -5.45, "PBEsol": -5.48}, "η_in_HSE06": 0.3}, {"nucleus": "⁷³Ge", "count": 1, "place_Å": "-0.21 2.10 -2.74", "from_the_nearest_atom_with_the_most_spin_Å": 3.48, "neighbours": "4 O at 1.73 to 1.76 Å", "spin_on_each_atom": {"HSE06": -0.002, "DD-PBE0": -0.002, "r²SCAN": -0.002, "PBEsol": -0.001}, "spin_in_its_sphere_in_HSE06": {"s": -0.001, "p": -0.002, "d": 0.001}, "isotropic_a_MHz": {"HSE06": 3.06, "DD-PBE0": 2.51, "r²SCAN": 3.74, "PBEsol": 2.79}, "axial_b_MHz": {"HSE06": -0.1, "DD-PBE0": -0.09, "r²SCAN": -0.1, "PBEsol": -0.1}, "principal_values_in_HSE06_MHz": [3.22, 3.09, 2.86], "axis_of_b_in_HSE06": "-0.19 0.82 -0.54", "quadrupole_coupling_eQVzz/h_MHz": {"HSE06": -27.4, "DD-PBE0": -27.6, "r²SCAN": -24.7, "PBEsol": -22.6}, "η_in_HSE06": 0.22}, {"nucleus": "⁷³Ge", "count": 1, "place_Å": "2.24 -2.32 2.96", "from_the_nearest_atom_with_the_most_spin_Å": 4.4, "neighbours": "4 O at 1.73 to 1.74 Å", "spin_on_each_atom": {"HSE06": -0.001, "DD-PBE0": 0.0, "r²SCAN": -0.002, "PBEsol": -0.001}, "spin_in_its_sphere_in_HSE06": {"p": -0.001, "d": 0.001}, "isotropic_a_MHz": {"HSE06": 1.35, "DD-PBE0": 0.97, "r²SCAN": 2.44, "PBEsol": 2.2}, "axial_b_MHz": {"HSE06": -0.03, "DD-PBE0": -0.03, "r²SCAN": -0.03, "PBEsol": -0.03}, "principal_values_in_HSE06_MHz": [1.41, 1.35, 1.28], "quadrupole_coupling_eQVzz/h_MHz": {"HSE06": 10.1, "DD-PBE0": 10.5, "r²SCAN": 9.06, "PBEsol": 8.27}, "η_in_HSE06": 0.85}], "agreement_between_methods": {"about": "Each is against HSE06. The overlap is 1 − Σ|s − s′|/Σ(|s| + |s′|) over all atoms, and is 1 where their spins are the same. The counts and the mean are over the shells above that have a principal value of 5 MHz or more in HSE06, and the mean is of the changes' sizes, in the principal value whose axis lies nearest to that of HSE06's largest.", "DD-PBE0": {"overlap_of_the_atoms'_spins": 0.93, "shells_with_the_same_sign_of_a": "6 of 6", "same_strongest_shell": true, "mean_change_in_the_largest_principal_value_percent": 14}, "r²SCAN": {"overlap_of_the_atoms'_spins": 0.82, "shells_with_the_same_sign_of_a": "6 of 6", "same_strongest_shell": true, "mean_change_in_the_largest_principal_value_percent": 24}, "PBEsol": {"overlap_of_the_atoms'_spins": 0.67, "shells_with_the_same_sign_of_a": "6 of 6", "same_strongest_shell": true, "mean_change_in_the_largest_principal_value_percent": 28}}, "host_crystal": {"space_group": "P3_121", "primitive_cell_Å": ["4.9873 0.0000 0.0000", "-2.4936 4.3191 0.0000", "0.0000 0.0000 5.6746"], "supercell_matrix": [[0, 1, -2], [2, -1, 0], [-3, -2, 0]], "nearest_image_Å": 12.4}, "run_times": ["a rough start in PBEsol or PBEsol+U, an HSE06 relaxation, and the couplings in HSE06 and then in the three other methods, in VASP (126 atoms): 5,110 s on 16 vCPUs (AMD EPYC)."]}